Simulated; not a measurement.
{"film": "amorphous InGaZnO₄", "defect": "one H in an oxygen vacancy", "series": "Single H atoms in oxygen vacancies in amorphous InGaZnO₄, from site to site", "method": "Plane-wave PAW DFT in our DFT code, at the one k-point (¼, ¼, ¼) and at the film's own fixed lattice. r²SCAN found the structures, with the middle of a smooth cutoff at 330 eV in the searches and then at 540 eV. HSE06, DD-PBE0 and HISS are single points at those structures, at 510 eV. DD-PBE0 has 1/ε∞ = 0.276 of exact exchange, by the film's calculated ε∞, and HISS is a double range-separated hybrid. An even number of electrons was relaxed without spin, and then tested for a lower magnetic state in r²SCAN, but in the hybrids only at saddles with a narrow gap. \"HSE06, relaxed\" is no single point, but has each structure converged again in HSE06. At each charge DFT relaxed starting structures about the site, and for a full shell that stayed there a learned potential proposed more. The lowest form at the site was taken, which needn't be the lowest in the cell. Where hops were searched, it then settled, step by step, into any lower minimum that it reaches with its electrons kept, either over less than 0.2 eV or, if that minimum is no hop away, by a way no higher than its lowest hop. Values are for the settled form unless they say otherwise. Only forms with the H on metal were searched, and a hydroxyl beside trapped electrons may lie lower. Further electrons count as the defect's if a metal within 4.2 Å of the H has a good share of them, so their trap may be a new bond beside it. Some starts at −1 moved metals or an O by 1 to 3 Å to make room for one, and how fast such a form arises is unknown. The learned potential followed up only the first round of those starts, and only where that gave a new or lower form. A formation energy has the Fermi level at the conduction edge, counts O from ½O₂ and H from ½H₂ at rest, and has Kumagai and Oba's correction for a charge's images. A level (q/q′) is the Fermi level at which those charges tie. Levels are counted from the same method's conduction edge in the perfect cell, with its atoms at rest, so a negative one is in the gap and a positive one in the band. That edge is at Γ, from a 2×2×2 mesh. Electrons that spread over more than a quarter of the atoms are the band's, and give no value. Atoms' shares and charges, lengths and harmonic wavenumbers are r²SCAN's. A free energy adds the ideal gas and three modes for each atom that comes or goes, and no other change in the film's vibrations or edges. To see whether the glass itself had relaxed, each full shell's form was undone, with any missing O put back in the best of up to 25 holes. A form one hop away wasn't, and may include such a gain. It's the end of one of the lowest few hops, and others may end lower. In, Ga and Zn count as bonded to O within 2.65, 2.35 and 2.5 Å, and to H within 2.45, 2.2 and 2.25. A bond to O is broken or made if it passes that by 0.15 Å on both sides. Coordinates are in Å from the O, the vacant site, the H or the middle of two H.", "film's_making": "The film is modelled by 8 cubic, periodic and stoichiometric cells of 168 atoms, with no surface and no hydrogen of their own. A learned potential cooled each from a melt, at 10 K/ps from 1,900 to 700 K, at no pressure. r²SCAN relaxed the cells to zero pressure, though a cube keeps a shear stress of about 1 GPa, and aged them: it put a vacancy (neutral, and +2) or a proton at each O, or a hydride beside each metal atom, relaxed, undid that and relaxed again, and kept any form that was over 0.04 eV lower with no O–O or metal–metal bond. A wider search can still find lower ones. A sputtered or ALD film isn't made so, and its structure may differ.", "known_errors": "At 34 sites r²SCAN's search was repeated with twice the effort and another seed. Of their 60 forms, 49 kept their energy within 0.05 eV. Seven came out lower, by up to 0.4 eV (about 30% of r²SCAN's gap), and four higher, by up to 0.75. Forms in five compositions were relaxed again in cells eight times as large, in r²SCAN at the lower cutoff and with no new search. Some bare vacancies then gave their electrons to the band, and fell by 0.4 to 1.5 eV (30% of r²SCAN's gap or more), so the small cell can hold forms that a film wouldn't. They were all three neutral ones whose filled level lay within 0.3 eV of the conduction edge, three of 13 from there to 0.7, and seven of nine at +1 within 0.6, but none of 13 deeper forms. With electrons kept at the defect, 39 levels moved by 0.05 eV (root mean square; 4% of that gap), and 81 formation energies by 0.06, but 20 others, in which more than five atoms move over 0.5 Å, by 0.18 (15%). At the same structures, 16 r²SCAN levels differed in VASP by 0.04 eV, and 40 formation energies by 0.07 (root mean squares; 3 and 5% of the gap). From each method's conduction edge, 29 levels lay on average 0.57 eV higher in r²SCAN than in the RPA with G₀W₀'s edge, and 0.40 higher in HSE06 (19 and 14% of G₀W₀'s gap). DD-PBE0's and HISS's differed from the RPA's by 2 and 5% of it (root mean squares), though their gaps are 17% wider. Those tests were made before starts that rearrange the film were added at −1. With about twice the starts, that form's energy then stayed within 0.05 eV at 11 of 16 sites, fell at two, by up to 0.7 eV (about half of r²SCAN's gap), and rose at three, by up to 0.5. In cells eight times as large, 20 forms with two electrons trapped beside one H were relaxed again too. Five of the nine whose filled level lay over r²SCAN's conduction edge or within 0.3 eV of it gave them to the band, but none of 11 deeper ones. With their electrons kept, their levels moved by 0.05 eV (root mean square; 3% of r²SCAN's gap). ", "lab_check": "We found no measured thermodynamic level or formation energy of this defect in an amorphous film, so those and their trends with composition are unchecked. In crystalline ZnO, r²SCAN makes H on an O site a shallow donor, as is observed. Five of hydrogen's harmonic wavenumbers in crystalline ZnO and In₂O₃ were 5.3% from measured ones in r²SCAN (root mean square, with the stretches' anharmonicity taken out), which just misses our bar of 5%. This defect's two were 8% low and 5% high. HSE06's gap of amorphous InGaZnO₄ is 21% under measured ones, and DD-PBE0's and HISS's are 8 to 9% over.", "cell": {"atoms": "In24 Ga24 Zn24 O96", "side_Å": 12.84, "film's_density_g/cm³": 5.84}, "site": "cell 5, site 159 (Ga2Zn), an O that was chosen at random, apart from its cell's others", "that_O_in_the_perfect_film": {"its_metals_(and_how_many_O_each_has)": "Ga at 1.85 Å (4 O), Ga at 1.87 Å (4 O), Zn at 1.94 Å (4 O)", "Bader_charge_e": -1.31, "electron's_potential_energy_over_the_mean_at_O_eV": -0.48, "atoms_within_3.5_Å_xyz": "O 0.00 0.00 0.00; Ga 0.53 -0.93 1.51; Ga 1.53 0.57 -0.91; Zn -1.91 0.14 -0.32; O 2.32 -1.14 -0.55; O 2.15 -0.17 2.02; O -2.52 -1.70 0.16; O -2.38 1.81 0.58; O -0.61 -0.71 2.92; O 0.20 3.05 -0.47; O 2.57 1.81 -0.02; Zn -0.73 2.83 1.22; O 0.69 -2.78 1.40; O 1.70 0.73 -2.68; In 1.30 -2.70 -1.38"}, "cell's_gap_eV": {"r²SCAN": 1.36, "HSE06": 2.48, "DD-PBE0": 3.43, "HISS": 3.39, "HSE06, relaxed": 2.52}, "calculated_static_permittivity_in_the_correction": 13.1, "charges": [{"charge": "+1", "starting_structures": "28", "hydrogen_is": "H on metal", "hydrogen": [{"nearest_O_Å": 2.709, "its_metals": "Ga at 1.63 Å (3 O), Zn at 1.85 Å (3 O)", "Bader_charge_e": -0.44}], "from_the_chosen_site_Å": 0.31, "film's_change": {"furthest_move": "O by 1.06 Å", "move_over_0.5_Å": "2 O and 1 Ga", "bonds_broken": "3 Zn–O", "bonds_made": "1 In–O and 1 Ga–O"}, "atoms_within_3.5_Å_xyz": "H 0.00 0.00 0.00; Ga 0.74 -0.69 1.29; Zn -1.79 0.30 -0.35; O 2.48 -0.87 -0.66; O -0.43 -0.45 2.71; O -2.37 -1.48 0.00; O -2.13 1.99 0.47; O 0.90 -2.53 1.25; O 2.34 0.06 1.84; Ga 2.62 0.83 -1.46; In 1.55 -2.44 -1.64; Zn -0.49 3.09 1.14; O 0.32 3.38 -0.57; O 1.64 0.77 -2.94; O 2.77 2.11 -0.16", "H's_wavenumbers_cm⁻¹": [1588, 921, 611], "formation_energy_eV": {"r²SCAN": 3.29, "HSE06": 3.35, "DD-PBE0": 3.77, "HISS": 3.88, "HSE06, relaxed": 3.4}, "of_which_the_images'_correction_in_r²SCAN_eV": 0.09, "a_lower_form_one_hop_away": {"hop": "from H on metal to a hydroxyl", "barrier_in_r²SCAN_eV": 1.72, "formation_energy_eV": {"r²SCAN": 3.16, "HSE06": 3.23, "DD-PBE0": 3.67, "HISS": 3.94, "HSE06, relaxed": 3.26}}, "to_add_for_a_free_energy_eV": {"for its O, against 0.2 bar of O₂": {"100 °C": -0.39}, "for its H, against 0.05 bar of H₂": {"100 °C": 0.31}, "note": "Those two gases can't be in equilibrium together. In H₂, water sets a far lower potential for O, which wasn't calculated."}}, {"charge": "0", "starting_structures": "8, of which 5 gave electrons to the conduction band", "hydrogen_is": "H on metal", "hydrogen": [{"nearest_O_Å": 2.697, "its_metals": "Ga at 1.63 Å (3 O), Zn at 1.77 Å (3 O)", "Bader_charge_e": -0.43}], "trapped_electrons": {"of_the_highest_filled_level": "Ga with 3 O has 35% (and gains 0.56 e), Zn with 3 O has 5% (and gains 0.13 e)", "closest_of_those_metals": "Ga–Zn at 3.12 Å, against 3.23 in the perfect film"}, "from_the_chosen_site_Å": 1.12, "film's_change": {"furthest_move": "O by 0.33 Å", "bonds_broken": "1 In–O"}, "trapped_electrons'_Kohn–Sham_level_eV": {"r²SCAN": -0.29, "HSE06": -0.86, "DD-PBE0": -1.73, "HISS": -1.48, "HSE06, relaxed": -0.87}, "formation_energy_eV": {"r²SCAN": 4.83, "HSE06": 4.83, "DD-PBE0": 4.89, "HISS": 5.25, "HSE06, relaxed": 4.82}}, {"charge": "−1", "starting_structures": "61, of which 24 gave electrons to the conduction band, 4 trapped their charge elsewhere in the film and 3 went to another place or bonding", "hydrogen_is": "H on metal", "hydrogen": [{"nearest_O_Å": 2.718, "its_metals": "Ga at 1.58 Å (3 O), Zn at 1.95 Å (3 O)", "Bader_charge_e": -0.42}], "trapped_electrons": {"of_the_highest_filled_level": "Ga with 3 O has 28% (and gains 0.90 e), Zn with 3 O has 13% (and gains 0.29 e)", "closest_of_those_metals": "Ga–Zn at 2.57 Å, against 3.23 in the perfect film"}, "from_the_chosen_site_Å": 1.43, "film's_change": {"furthest_move": "O by 0.51 Å", "move_over_0.5_Å": "1 O", "bonds_broken": "1 In–O"}, "atoms_within_3.5_Å_xyz": "H 0.00 0.00 0.00; Ga 1.57 0.07 0.17; Zn -1.43 -0.59 1.19; O 0.29 2.57 0.85; O 2.30 0.27 -1.47; O -2.77 -0.26 -0.47; O 2.21 -1.64 0.69; O -0.94 0.15 -2.74; O -2.14 1.14 1.87; O 2.60 1.19 1.27; Ga 0.33 -1.51 2.83; Ga -2.28 -0.88 -2.13; Zn -0.59 2.21 2.55", "H's_wavenumbers_cm⁻¹": [1783, 783, 587], "trapped_electrons'_Kohn–Sham_level_eV": {"r²SCAN": -0.25, "HSE06": -0.85, "DD-PBE0": -1.7, "HISS": -1.39, "HSE06, relaxed": -0.89}, "formation_energy_eV": {"r²SCAN": 5.02, "HSE06": 4.78, "DD-PBE0": 4.45, "HISS": 4.91, "HSE06, relaxed": 4.74}, "of_which_the_images'_correction_in_r²SCAN_eV": 0.08, "to_add_for_a_free_energy_eV": {"for its O, against 0.2 bar of O₂": {"100 °C": -0.39}, "for its H, against 0.05 bar of H₂": {"100 °C": 0.31}, "note": "Those two gases can't be in equilibrium together. In H₂, water sets a far lower potential for O, which wasn't calculated."}}], "level_(+1/−1)_from_the_conduction_edge_eV": {"r²SCAN": 0.87, "HSE06": 0.72, "DD-PBE0": 0.34, "HISS": 0.51, "HSE06, relaxed": 0.67}, "that_level_with_the_lower_forms_one_hop_away_eV": {"r²SCAN": 0.93, "HSE06": 0.78, "DD-PBE0": 0.39, "HISS": 0.48, "HSE06, relaxed": 0.74}, "stable_charge_at_the_conduction_edge,_before_any_hop": {"r²SCAN": "+1", "HSE06": "+1", "DD-PBE0": "+1", "HISS": "+1", "HSE06, relaxed": "+1"}, "those_methods_agree_on_it": true, "formation_energy_of_this_site's_vacancy_with_no_H,_before_any_settling_elsewhere,_by_charge_eV": {"0": {"r²SCAN": 4.35, "HSE06": 4.28, "DD-PBE0": 4.38, "HISS": 4.97, "HSE06, relaxed": 4.28}}, "energy_of_filling_it_from_H₂,_for_each_H,_with_electrons_at_the_conduction_edge_eV": {"from charge 0 to +1": {"r²SCAN": -1.06, "HSE06": -0.93, "DD-PBE0": -0.62, "HISS": -1.09, "HSE06, relaxed": -0.88}}, "notes": ["At charge 0, in r²SCAN, the highest filled level lies over the conduction edge or within 0.6 eV of it, so in a larger cell the band may take its electrons.", "At charge −1, in r²SCAN, the highest filled level lies over the conduction edge or within 0.3 eV of it, so in a larger cell the band may take its electrons.", "At charge −1, a start whose charge was trapped further off, and so doesn't count as this defect's, lay 0.7 eV lower in the search."], "note_on_the_runs": "A run of rough relaxations has up to four, with the time of all and the steps of the longest.", "run_times": ["rough r²SCAN relaxations of a search, in our DFT code, 29 runs (168 atoms): 52 to 2,435 s each on 4 vCPUs (AMD EPYC, Intel Xeon).", "relaxations with a learned potential, and not DFT, 2 runs (168 atoms): 6 to 8 s each on one shared H100.", "rough r²SCAN relaxations of a search, in our DFT code, 20 runs (168 atoms): 66 to 623 s each on 8 vCPUs (AMD EPYC, Intel Xeon).", "r²SCAN relaxation and single point, in our DFT code, 3 runs (168 atoms): 164 to 258 s each on 8 vCPUs (AMD EPYC).", "single points in HSE06, DD-PBE0, HISS, with the search for lower states, in our DFT code, 2 runs (168 atoms): 46 to 55 s each on one H200.", "HSE06 relaxation and single point, in our DFT code, 2 runs (168 atoms): 19 to 20 s each on one H200.", "r²SCAN force constants by finite differences, in our DFT code, 3 runs (168 atoms): 169 to 253 s each on 8 vCPUs (AMD EPYC).", "single points in HSE06, DD-PBE0, HISS, with the search for lower states, in our DFT code, 2 runs (168 atoms): 48 to 103 s each on one H100.", "HSE06 relaxation and single point, in our DFT code, 2 runs (168 atoms): 27 to 62 s each on one H100.", "the molecule O₂ in each method, in our DFT code (2 atoms): 231 s on 8 vCPUs (AMD EPYC).", "the molecule H₂ in each method, in our DFT code (2 atoms): 114 s on 8 vCPUs (AMD EPYC).", "r²SCAN relaxation and single point, in our DFT code (168 atoms): 12 s on one H200.", "single points in r²SCAN, HSE06, DD-PBE0, HISS, with the search for lower states, in our DFT code (168 atoms): 130 s on one H100.", "single points in HSE06, with the search for lower states, in our DFT code (168 atoms): 35 s on one H200."]}